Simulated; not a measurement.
{"formula": "YCu3Si2", "space_group": "C2/m", "property": "optical response and colour of a metal", "method": {"name": "r²SCAN", "program": "dft", "known_error": "In our tests on 21 metals, its reflectance near 633 nm missed the measured one by 4 percentage points in the median, but by 19 to 28 in copper, TiN and AuAl₂, and in an earlier test by 38 in VN."}, "notes": ["The spectrum is that of independent particles, without local fields or spin–orbit coupling. The free electrons' damping isn't calculated, but taken as 0.1 eV. The transitions between bands are smeared by 0.1 eV, and their lifetimes, which would smooth peaks and dips, are left out.", "A reflectance is a flat surface's at normal incidence, and the colour is that of its mirror reflection in daylight. They and ε are means over polarisations. The film is free-standing and has that mean ε, and the sunlight is AM1.5G. The sphere is far smaller than the wavelength, and a value for a range is a mean over photon energy.", "r²SCAN puts the filled d bands of Cu too high, so any transitions from them begin too low, in a true metal by some tenths of an eV.", "The lowest plasmon is taken as the first energy at which ε₁ rises through zero with an ε₂ under 2, or under 5 if that zero is sharp. The strongest peak of energy loss can lie far higher. Over 8 eV ε₁ often grazes zero, so the plasmon can be many eV wide, and another zero could have counted. Its energy hasn't been tested against measurement."], "structure": {"cell": {"a": 14.559, "b": 3.89, "c": 7.098, "beta": 115.2}, "sites": [["Y", "4i", 0.1513, 0, 0.0706], ["Cu", "4i", 0.0365, 0, 0.3699], ["Cu", "4i", 0.3152, 0, 0.5513], ["Cu", "4i", 0.4044, 0, 0.3238], ["Si", "4i", 0.1906, 0, 0.6825], ["Si", "4i", 0.4805, 0, 0.8247]], "relaxed_in": "r²SCAN", "starting_structure": "a calculated one from the Alexandria database"}, "values": {"unscreened_plasma_energy_of_free_electrons_eV": 4.17, "least_unscreened_plasma_energy_over_polarisations_eV": 3.5, "polarisation_of_plasmon_and_onset": "in the direction in which the crystal conducts best", "lowest_plasmon_eV": 16.14, "interband_onset_eV": null, "reflectance_percent": {"450 nm": 42, "550 nm": 43, "633 nm": 45, "650 nm": 47}, "permittivity_at_633_nm": {"ε1": -0.29, "ε2": 12}, "interband_ε2": {"0.5 eV": 77, "0.75 eV": 43, "1 eV": 33, "1.25 eV": 20, "1.5 eV": 17, "2 eV": 12, "3 eV": 13, "5 eV": 8.8}, "plasmonic_quality_−ε1/ε2_at_633_nm": 0.02, "colour_CIELAB": {"L*": 72, "a*": 1, "b*": 1, "C*": 2}, "sunlight_absorbed_by_an_opaque_piece_percent": 43, "daylight_through_a_10_nm_film_percent": 35, "width_of_hyperbolic_range_eV": 0.0, "absorption_of_a_small_sphere_in_water_um2_per_um3": {"400 to 700 nm": 18, "700 to 1350 nm": 6.9}, "mean_interband_ε2_from_800_to_2500_nm": 34}, "ground_state": {"method": "r²SCAN", "program": "dft", "energy_above_hull_meV_per_atom": 56, "magnetic_order": "none"}, "notes_on_the_results": {"notes": ["The free electrons' plasma energy is 4.17 eV (4.8 along b, 4.1 at 8° from a and 3.5 nearly perpendicular to the ab plane). The plasmon is given for light polarised in the direction in which the crystal conducts best. That polarisation's ε₁ first rises through zero at 1.99 eV, but with an ε₂ of 12 that is too damped to count as a plasmon. The lowest zero that is sharp, or has little loss, is the plasmon at 16.14 eV.", "For light polarised in the direction in which the crystal conducts best, the ε₂ of the transitions between bands is already over 1 at 0.3 eV, the lowest energy that is looked at, so no onset is given. A clear window, in which it stays under 1 just above the plasmon, is looked for only where the plasmon lies under 5 eV.", "At 633 nm, depending on the polarisation, the reflectance runs from 43 to 47%, a contrast of 4 points.", "The absorption of a small sphere of it in water has no strong, clear peak between 0.5 and 5 eV, but rises to 59 μm² per μm³ by 5 eV. The sphere's plasmon needs ε₁ near −3.5 and a small ε₂.", "From 3.61 eV to 4.25 eV, ε₁ is negative for one polarisation and positive for another. But to count as hyperbolic it has to be larger in size than ε₂ in both, and no such range is 0.05 eV wide. Within that stretch it comes nearest at 3.72 eV, where ε is −1.1 + 13i at 7° from a and 1.0 + 12i nearly perpendicular to the ab plane."]}, "run_times": {"this_property": ["r²SCAN single point with independent-particle optics (12 atoms, 384 k-points, 143 bands, k·p interpolation between the k-points): 77 s on 16 vCPUs (AMD EPYC)."]}}